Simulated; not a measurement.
{"formula": "SnWO4", "space_group": "Pnna", "property": "refractive index and optical absorption", "method": {"name": "r²SCAN by independent particles, moved to HSE06's gap, without excitons, local fields, phonons or spin–orbit coupling", "program": "dft", "known_error": "In our tests on 54 crystals with direct gaps over 1.2 eV, it missed the refractive index measured below the gap by 3% on average, while Abbe numbers were about a quarter too high, and absorption near the edge was often only half the measured."}, "notes": ["If p, d or f levels of W form a band edge, spin–orbit coupling mixes them, which can brighten a weak or forbidden transition, though not one that parity forbids, and can shrink the spread between polarisations.", "The onsets share the error of HSE06's gap. In our tests on 25 oxides of early transition metals to which it gave 2 to 4 eV, HSE06 missed the measured gap, mostly an edge of absorption, by 0.4 eV on average, and was usually too wide.", "Coordinates of k are in the reciprocal axes of the conventional cell.", "The remaining notes are on the crystal's structure and ground state.", "The gap in r²SCAN is typically 20 to 30% too narrow, by our tests."], "caution": "Some of these results are doubtful; see the notes after them.", "structure": {"cell": {"a": 5.629, "b": 11.713, "c": 5.017}, "sites": [["Sn", "4c", 0.25, 0, 0.2132], ["W", "4d", 0.6616, 0.25, 0.25], ["O", "8e", 0.0965, 0.1049, 0.8988], ["O", "8e", 0.1311, 0.7036, 0.999]], "relaxed_in": "r²SCAN", "starting_structure": "a measured one from the Crystallography Open Database"}, "values": {"refractive_index_at_long_wavelengths": 2.5, "electronic_permittivity": 6.24, "refractive_index_at_589_nm": 2.76, "refractive_index_at_589_nm_by_polarisation": {"along a": 2.63, "along b": 2.97, "along c": 2.66}, "birefringence_at_long_wavelengths": 0.221, "birefringence_at_589_nm": 0.345, "abbe_number": null, "onset_of_direct_absorption_at_1_per_μm_eV": 2.24, "onset_above_band_gap_eV": 0.13, "onset_of_direct_absorption_at_10_per_μm_eV": 2.82, "direct_absorption_at_589_nm_per_μm": 0, "efficiency_of_an_ideal_solar_cell_0.5_μm_thick_by_direct_absorption_percent": 14.0}, "measured": ["The measured optical gap is 1.74 eV, an indirect gap, at an unstated temperature, by ellipsometry and a Tauc plot, on a film, taken here to be of the form with space group Pnna (Bozheyev et al., ACS Applied Materials & Interfaces, 2024).", "A measured optical gap includes the effect of vibrations, which usually narrow it, by as much as 1 eV in the widest gaps. The exciton's binding lowers it too, and only some calculations include that. It can lie above a calculated one where the gap is indirect or forbidden, or where it is read from a Tauc plot, which depends on the kind of transition that is assumed."], "ground_state": {"method": "r²SCAN", "program": "dft", "energy_above_hull_meV_per_atom": 2, "magnetic_order": "none"}, "notes_on_the_results": {"notes": ["Every transition is moved up by 0.57 eV, which makes the least direct gap 2.15 eV, as in HSE06. The band gap in HSE06 is 2.11 eV, and without phonons nothing is absorbed between the two.", "The transition across r²SCAN's least direct gap, at a point near k = (0, 0.33, 0.14), is weak: its Kane energy 2|p|²/m is 0.03 eV, as a mean over polarisations (0.02 along a, 0.05 along b and 0.01 along c). Several states lie at each end, and the Kane energy is summed over those at one end. The first transition at that point whose mean Kane energy is 1 eV or more lies 1.64 eV higher.", "Some polarisation reaches 1 per μm at 2.16 eV, and at 2.72 eV all of them do, a spread of 0.56 eV. By axis, it is first reached at 2.69 eV along a, 2.16 eV along b and 2.24 eV along c.", "Up to 9 eV, the mean ε₂, smoothed, has peaks of 4.3 at 3.0 eV, 7.7 at 3.8 eV and 9.2 at 5.5 eV.", "The mean index rises by 0.2737 from 656 to 486 nm, for an Abbe number of 6.4, which doesn't count, since the crystal absorbs at or near those wavelengths.", "Sunlight (AM1.5G) offers 12.3 mA/cm² above the band gap of 2.11 eV, of which a film 500 nm thick on a mirror, with no reflection at its front, absorbs 8.4. With only the radiative loss of a perfect absorber with that gap, a film's efficiency would be 14.0%.", "Spin–orbit coupling, which is left out, narrows the least direct gap by 0.09 eV, and may move the onsets by as much. The absorption at 589 nm could then be much stronger."]}, "run_times": {"this_property": ["HSE06 single point with band energies (24 atoms, 24 k-points, bands at 3 k-points): 89 s on 16 vCPUs (AMD EPYC).", "r²SCAN single point with independent-particle optics, 2 runs (24 atoms, 48 k-points): 21 s (1 k-point for the optics, 55 empty bands) and 9.4 min (92 empty bands) on 4 vCPUs (AMD EPYC).", "Together these used 63 vCPU-minutes."]}}